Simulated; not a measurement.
{"step": "Ru(CH3NC(CH3)NCH2)* → Ru* + CH3NC(CH3)NCH2*", "face": "Ru(0001)", "about": "Part of a network of reactions for the thermal atomic layer deposition of Ru on itself. The slab was cut from the crystal at rev-vdW-DF2's lattice (a = 2.711, c = 4.276 Å), and is 6.4 Å thick, with its lowest 50% of atoms held. In rev-vdW-DF2's tests of this slab with Cl, CO and an adatom, a finer k-mesh than the energies' moved an energy of adsorption by up to 0.01 eV (0.5%), a wider cell (where the site was the same) by 0.01 eV (0.6%), and more held layers by 0.07 eV (3.3%), where the percentages are of those energies' mean size.", "method": "Plane-wave PAW DFT in our DFT code. rev-vdW-DF2 made the structures and vibrations, from starts that learned potentials proposed, and r²SCAN+rVV10, optB88-vdW and RPBE are single points on those structures. optB88-vdW is close kin to rev-vdW-DF2, so their agreement shows little, and RPBE has no dispersion, so it binds large fragments too weakly. A star marks what is adsorbed. Each fragment is alone in its cell on a clean face, where a film that grows is crowded and rough. Energies are electronic, with no zero-point energy unless they say so. The slab is Ru64, with its lowest 32 atoms held, in a cell of 1.02 nm² by 25 Å, with a dipole correction. Its k-mesh is 2×2 shifted for structures and 3×3 shifted for energies, which are extrapolated from a Gaussian smearing of 0.2 eV. Each energy had a search for lower electronic states. rev-vdW-DF2's also tested for a magnet, and the other methods have spin only where it found one. Wavenumbers are with the slab held still, so by the reduced mass the stretch of a bond to one of its atoms is too low, by up to about half where that atom is much the lighter. Reactants and products are each at their lowest found, and apart, from runs that aren't among those timed here. Atoms count as bonded within 1.22 times the sum of their covalent radii plus 0.1 Å, and hollows of different stacking aren't told apart.", "search": "The learned potential PET-MAD began 32 scans, and refined the lowest, which it also tried at 24 other places. Another learned potential climbed from 32 copies of the lowest tops. DFT tried 3 of the lowest paths, and a lower one may exist. Moves between sites and conformers are taken to be faster than the step. One calculator jumped between all these structures, which is the likely cause of any warning on its trajectory's energy.", "known_errors": ["Against 15 barriers of small molecules on Ru, Rh, Ir and NiAl, derived from measurements (three are those of functionals that match molecular beams, one of them RPBE), the mean absolute error was 0.41 eV (46% of the mean size) in rev-vdW-DF2, 0.50 (55%) in r²SCAN+rVV10, 0.35 (39%) in optB88-vdW and 0.16 (18%) in RPBE. On average rev-vdW-DF2 put the 7 from the gas 0.56 eV (77%) too low, the 5 splittings on the surface 0.29 eV (31%) too low and the 3 recombinations 0.28 eV (22%) too high. In rev-vdW-DF2, 29 differences between them of over 0.2 eV (0.87 on average) were 58% off, and 86% had the right sign. So rev-vdW-DF2 missed our pass mark (0.2 eV and 25%, with differences under 50% off and 85% right in sign). RPBE met it. Trends between faces are barely tested. No measured case had a halogen, a precursor or a large ligand, or was on Mo or a silicide.", "In all 26 whole reactions that were checked against tabulated enthalpies (of metal halides, carbonyls and RuO₄), all four methods put the way from the gaseous precursor to the film too far uphill, by a mean 1.6 to 1.9 eV a molecule (47% to 57% of the mean size). Their spread doesn't show this error, and how it's shared among the steps is unknown.", "A random 162 steps were searched again on PET-MAD alone, about three times as hard and from another seed. In rev-vdW-DF2 its top was over 0.1 eV lower (about 14% of a typical barrier) in 24, and that much higher in 11. Only 10 of the lower ones were converged saddles that lead to the products, and those were at most 0.5 eV lower.", "As a test of the program alone, VASP made r²SCAN+rVV10 single points on the same structures for 1099 steps of smaller fragments without spin. Its barriers differed from our DFT code's by a mean 0.004 eV (0.6% of their mean size), and by at most 0.03."], "outcome": "The top is a saddle that was converged on DFT's forces, with a negative curvature along its mode. DFT relaxations from its two sides gave the structures before and after it. Those could stop at 0.05 eV/Å, so either may be a shelf and no true minimum.", "top_above_the_reactants_eV": {"rev-vdW-DF2": 0.49, "r²SCAN+rVV10": 0.53, "optB88-vdW": 0.45, "RPBE": 0.81, "range": "0.36 eV, 63% of their mean size (0.08 eV without RPBE)"}, "reaction_energy_eV": {"rev-vdW-DF2": -0.22, "r²SCAN+rVV10": -0.18, "optB88-vdW": -0.25, "RPBE": -0.01, "range": "0.24 eV, 145% of their mean size (0.07 eV without RPBE)", "signs": "too near zero to tell"}, "rates": {"about": "By transition-state theory, at kT/h over the highest in free energy of the top and the two sides, with no tunnelling, diffusion or count of equivalent paths. Where two fragments meet, a constant is per site, and is to be multiplied by both coverages. The adsorbate's atoms vibrate harmonically on a rigid slab, with imaginary modes and those under 50 cm⁻¹ raised to that, which understates the entropy of what is loosely bound.", "°C": [200, 300, 400], "forward": {"rev-vdW-DF2_zero_point_change_to_the_top_eV": 0.02, "rev-vdW-DF2_prefactor_over_the_top_at_300_°C_per_s": "2.3e+12", "log10_rate_constant_per_s": {"rev-vdW-DF2": [6.9, 7.9, 8.6], "r²SCAN+rVV10": [6.5, 7.6, 8.3], "optB88-vdW": [7.4, 8.3, 8.9], "RPBE": [3.5, 5.1, 6.2], "range": [3.9, 3.2, 2.7], "range_without_RPBE": [0.9, 0.7, 0.6]}}, "backward": {"rev-vdW-DF2_zero_point_change_to_the_top_eV": -0.02, "rev-vdW-DF2_prefactor_over_the_top_at_300_°C_per_s": "1.5e+12", "log10_rate_constant_per_s": {"rev-vdW-DF2": [4.8, 6.1, 7.0], "r²SCAN+rVV10": [4.9, 6.1, 7.1], "optB88-vdW": [4.9, 6.2, 7.1], "RPBE": [3.6, 5.1, 6.2], "range": [1.3, 1.1, 0.9], "range_without_RPBE": [0.1, 0.1, 0.1]}}}, "in_rev-vdW-DF2": {"apart": {"Ru(CH3NC(CH3)NCH2)*": "Ru to 3 Ru; C to 2 Ru; H to 1 Ru; N to 1 Ru", "Ru*": "Ru to 3 Ru", "CH3NC(CH3)NCH2*": "C to 1 Ru; N to 2 Ru; N to 1 Ru"}, "along_the_path": {"before": {"eV_against_the_top_on_the_structures_mesh": -0.08, "parting_Ru1–N11_Å": 2.14, "bonded": "Ru to 3 Ru; C to 1 Ru; N to 1 Ru (×2)"}, "top": {"eV_against_the_top_on_the_structures_mesh": 0.0, "parting_Ru1–N11_Å": 2.44, "bonded": "Ru to 4 Ru; C to 1 Ru; N to 2 Ru; N to 1 Ru"}, "after": {"eV_against_the_top_on_the_structures_mesh": -0.52, "parting_Ru1–N11_Å": 3.5, "bonded": "Ru to 3 Ru; C to 1 Ru; N to 2 Ru; N to 1 Ru"}}, "at_the_top": {"bonds_to_the_slab_Å": {"Ru1–Ru(s)": [2.27, 2.34, 2.86, 2.89], "C2–Ru(s)": [2.15], "N5–Ru(s)": [2.1, 2.3], "N11–Ru(s)": [2.16]}, "own_bonds_Å": {"C2–N5": 1.46, "N5–C6": 1.35, "C6–C7": 1.5, "Ru1–N11": 2.44, "C6–N11": 1.36, "N11–C12": 1.48}, "bader_charge_e": -0.57, "bader_charges_e": {"Ru1": 0.05, "C2": 0.13, "N5": -1.11, "C6": 0.93, "C7": 0.02, "N11": -1.06, "C12": 0.29}, "work_function_eV": {"clean": 5.3, "with_it": 3.8}, "d_band_centre_of_the_bonded_atoms_when_clean_eV": -1.46, "largest_move_of_a_slab_atom_Å": 0.2, "wavenumbers_cm-1": "79i 44 89 113 121 140 144 193 210 218 234 285 311 386 485 502 526 608 636 804 916 988 995 1037 1074 1105 1110 1122 1308 1340 1347 1390 1395 1418 1421 1438 1445 2893 2903 2942 2956 2971 2982 3010 3060", "structure_Å": "Ru1 0.00 0.00 1.73; C2 3.36 -4.20 2.05; H3 4.12 -3.59 2.57; H4 3.15 -5.12 2.61; N5 2.16 -3.42 1.76; C6 1.18 -3.13 2.65; C7 1.26 -3.69 4.04; H8 0.96 -2.94 4.78; H9 0.58 -4.55 4.15; H10 2.28 -4.02 4.27; N11 0.12 -2.38 2.26; C12 -1.07 -2.46 3.12; H13 -1.45 -3.50 3.18; H14 -0.87 -2.09 4.14; H15 -1.87 -1.84 2.68; Ru(s) -0.12 -2.36 0.11; Ru(s) -1.62 -0.03 0.04; Ru(s) 1.49 -0.02 0.02; Ru(s) -0.06 2.37 0.08; Ru(s) 4.02 -4.71 0.07; Ru(s) 1.28 -4.65 0.03; Ru(s) 2.62 -2.37 0.00"}}, "run_times": ["a search for a fragment's poses with the learned potential PET-MAD (79 atoms): 961 s on 16 vCPUs (AMD EPYC).", "a search for a step's saddles with the learned potential PET-MAD (79 atoms): 1,677 s on 16 vCPUs (AMD EPYC).", "rev-vdW-DF2 search for a saddle and its ends in our DFT code, with the learned potential PET-MAD choosing the steps (79 atoms): 934 s on 16 vCPUs (AMD EPYC).", "rev-vdW-DF2 relaxation of a slab in our DFT code (64 atoms): 29 s on 16 vCPUs (AMD EPYC).", "rev-vdW-DF2 single point on a slab in our DFT code, with a search for lower electronic states, 3 runs (64 to 79 atoms): 18 to 471 s each on 16 vCPUs (AMD EPYC).", "r²SCAN+rVV10 single point on a slab in our DFT code, with a search for lower electronic states, 2 runs (64 to 79 atoms): 115 to 189 s each on 16 vCPUs (AMD EPYC).", "optB88-vdW single point on a slab in our DFT code, with a search for lower electronic states, 2 runs (64 to 79 atoms): 35 to 49 s each on 16 vCPUs (AMD EPYC).", "RPBE single point on a slab in our DFT code, with a search for lower electronic states, 2 runs (64 to 79 atoms): 31 to 56 s each on 16 vCPUs (AMD EPYC).", "searches for saddles and their ends with a learned potential, and not DFT (79 atoms): 24 s on one shared H100.", "rev-vdW-DF2 force constants of an adsorbate by finite differences in our DFT code, 3 runs (79 atoms): 448 to 619 s each on 16 vCPUs (AMD EPYC)."]}